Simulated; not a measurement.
{"formula": "KCaAcCl6", "space_group": "P-31c", "property": "orbital make-up of the electronic states", "method": {"name": "r²SCAN+rVV10, with Löwdin's projections of the states", "program": "our DFT code", "known_error": "In our tests on 61 crystals, our DFT code and VASP agreed within 0.05 eV on a centre and 1 point on a share nine times in ten, but another choice of orbitals often changes a share by 10 to 60% of itself, and typically moves a centre by 0.1 eV, or by 0.3 for an early metal's d and 0.7 for a metal's p."}, "notes": ["Our DFT code projects the states on free atoms' orbitals, made orthogonal by Löwdin's method, and our own script averages over energy, so counts and shares are approximate.", "A shell's centre is the mean energy of the middle 80% of its filled states, over all its element's atoms, and its marks are the means around their 10% and 90% points. Its count includes its share of the bonds, so a formally empty shell has one too.", "Energies are from the valence-band top, and states are counted down to −12 eV, or −17 for K 3p, Ac 6d and Cl 3p. A shell may have gaps between its marks, so its centre is a mean and needn't be a level. Weight in a distant band can pull a mark far out, and the centre too.", "The shares of the highest filled and the lowest empty state are means over any states that are degenerate with them. Those within 0.3 eV can differ, since a flatter band nearby can outweigh that state.", "The rest of the states lies in shells that aren't named, such as most elements' outer s, or in no orbital, as between the atoms. At the lowest empty state it is so large that the named shells are a poor description. Most metals' empty p shells aren't projected on, so their neighbours' counts and shares take in part of that weight.", "The empty d shell of Ca is projected on for the shares, and not for the counts.", "The d shells of Ca and Ac are wide enough to take in part of the neighbours' states, so their weight in the filled states can be too high.", "The f shell of Ac is empty in the free atom, so its count is mixed in from other states, and its weight in the filled states depends much on the projection.", "The values leave out spin–orbit coupling.", "The remaining notes are on the crystal's structure and ground state.", "The gap of a halide in r²SCAN+rVV10 is typically 25 to 35% too narrow, by our tests."], "structure": {"cell": {"a": 7.38, "c": 12.505}, "sites": [["K", "2b", 0, 0, 0], ["Ca", "2c", "1/3", "2/3", 0.25], ["Ac", "2d", "2/3", "1/3", 0.25], ["Cl", "12i", 0.0162, 0.3687, 0.1289]], "relaxed_in": "r²SCAN+rVV10", "starting_structure": "a calculated one from the Alexandria database"}, "values": {"filled_shells": {"K 3p": {"electrons_per_atom": 6.0, "centre_eV": -10.79, "lower_mark_eV": -10.9, "upper_mark_eV": -10.7}, "Ac 6d": {"electrons_per_atom": 1.5, "centre_eV": null, "lower_mark_eV": null, "upper_mark_eV": -0.8}, "Ac 5f": {"electrons_per_atom": 0.5, "centre_eV": -0.83, "lower_mark_eV": -6.1, "upper_mark_eV": -0.3}, "Cl 3p": {"electrons_per_atom": 5.6, "centre_eV": -0.88, "lower_mark_eV": -1.7, "upper_mark_eV": -0.2}}, "shares_within_0.3_eV_of_the_valence_band_top_percent": {"Cl 3p": 97, "Ac 5f": 1, "Ac 6d": 1, "the rest": 1}, "shares_within_0.3_eV_of_the_conduction_band_bottom_percent": {"Ac 6d": 62, "Ca 3d": 15, "Cl 3p": 7, "Ac 5f": 1, "the rest": 15}, "shares_of_the_highest_filled_state_percent": {"Cl 3p": 98, "Ac 5f": 2, "the rest": 1}, "shares_of_the_lowest_empty_state_percent": {"Ac 6d": 10, "Ac 5f": 1, "Ca 3d": 1, "Cl 3p": 1, "the rest": 87}}, "ground_state": {"method": "r²SCAN+rVV10", "program": "our DFT code", "energy_above_hull_meV_per_atom": 101, "magnetic_order": "none"}, "notes_on_the_results": {"notes": ["Part of Ac 6d lies far down, among the s bands, which pull its lower mark down to −13.1 eV, and can pull its centre too, which comes out at −3.60 eV, so neither is given as a value.", "The highest energy at which K 3p holds most of the states is −10.74 eV, and the next band begins 8.75 eV above that."]}, "run_times": {"this_property": ["Our DFT code, r²SCAN+rVV10 single point with density of states, 2 runs (18 atoms, 48 k-points, 405-point k-mesh for the density of states): 32 to 46 s each on 16 vCPUs.", "Of these, the runs added for the analysis of the shells (methods run: r²SCAN+rVV10) used 8.5 vCPU-minutes.", "Of these, the runs added for the analysis of the band edges (methods run: r²SCAN+rVV10) used 12 vCPU-minutes.", "A calculation may also rest on runs that weren't added for it."]}}